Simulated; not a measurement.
{"formula": "CrAu3", "space_group": "I4/mmm", "property": "relaxed structure and formation energy", "method": {"name": "r²SCAN", "program": "our DFT code", "known_error": "On magnetic metals in our tests, it missed measured formation enthalpies by 0.08 eV per atom and volumes by 2% on average. Its competing phases and elements may have used one too. Put on one zero, their energies agreed within 0.13 meV per atom in nine of ten, but about one magnetic run in fifty ended in another state."}, "notes": ["A learned potential took the relaxation's first steps, and DFT finished it. No distortion of lower symmetry was looked for, except any that an order of spins or orbitals brings, so the crystal may be unstable against one.", "The values with spin–orbit coupling rest on a further run, with no atom moved and the spins started along c. All the others leave it out. In our tests on six compounds, our DFT code and VASP differed by 0.01 eV per atom on average in the coupling's effect on the formation energy.", "The hull is built from a list of measured and predicted phases of these elements, in the same method. Most of those were relaxed by a learned potential and then loosely by DFT, which in a few left the potential's cell as it was.", "In our tests the cohesive energies of 22 transition metals missed by 0.4 eV per atom on average, and a compound carries its elements' errors in proportion.", "The states at the Fermi level are averaged over about 0.1 eV.", "A label such as Au1 counts that element's sites, in the structure's order.", "The formation energy is relative to antiferromagnetic bcc Cr and fcc Au.", "Our list of phases has no other structure of this formula, so none was compared.", "r²SCAN puts the magnetic metals Cr, Fe and Co too low in energy beside many of their compounds, so one that has been made can seem unstable, most of all where that element is among its competing phases. In our tests, the formation energies of CoSb, Co₂P, Zr₂Co, HfCo₂, FeGe, FeSi and Cr₃Si lay about 0.1 to 0.2 eV per atom above measured ones, but those of Pt's alloys with Cr or Fe (CrPt₃, FePt, FePt₃ and Fe₃Pt) lay about as far below.", "r²SCAN can give a metal moments that are too large, or that the real one lacks, and can choose the wrong order."], "structure": {"cell": {"a": 4.119, "c": 16.017}, "sites": [["Cr", "4e", 0, 0, 0.1268], ["Au", "4c", 0, 0.5, 0], ["Au", "4d", 0, 0.5, 0.25], ["Au", "4e", 0, 0, 0.3759]], "relaxed_in": "r²SCAN", "before_relaxation": {"source": "a calculated one from the Alexandria database", "space_group": "I4/mmm", "cell": {"a": 4.139, "c": 16.264}, "sites": [["Cr", "4e", 0, 0, 0.1264], ["Au", "4c", 0, 0.5, 0], ["Au", "4d", 0, 0.5, 0.25], ["Au", "4e", 0, 0, 0.3757]]}}, "values": {"formation_energy_eV_per_atom": -0.087, "energy_above_hull_meV_per_atom": 5, "cohesive_energy_eV_per_atom": 3.53, "band_gap_eV": 0.0, "states_at_fermi_level_per_eV_per_atom": 0.19, "unenhanced_sommerfeld_coefficient_mJ_per_K2_per_mol_of_atoms": 0.45, "density_g_per_cm3": 15.71, "volume_Å3_per_atom": 16.98, "magnetic_order": "antiferromagnetic", "kind_of_order_is_decided_in_this_method": true, "net_moment_μB_per_formula_unit": 0.0, "formation_energy_with_spin_orbit_eV_per_atom": -0.099, "band_gap_with_spin_orbit_eV": 0.0, "states_at_fermi_level_with_spin_orbit_per_eV_per_atom": 0.2, "dimensions_of_bonding": 3, "is_polar": false, "nearest_neighbours_Å": {"Cr–Au": 2.85, "Au–Au": 2.86}, "neighbours": {"Cr": "12 Au (4 at 2.85, 4 at 2.89 and 4 at 2.91 Å) [cuboctahedron]", "Au1": "8 Au (4 at 2.86 and 4 at 2.91 Å) and 4 Cr at 2.89 Å [cuboctahedron]", "Au2": "4 Cr at 2.85 Å and 8 Au (4 at 2.88 and 4 at 2.91 Å) [cuboctahedron]", "Au3": "8 Au (4 at 2.86 and 4 at 2.88 Å) and 4 Cr at 2.91 Å [cuboctahedron]"}, "lowest_mixture_of_other_formulas": [{"formula": "Cr2Au5", "space_group": "C2/m", "share_of_atoms": 0.583, "formation_energy_eV_per_atom": -0.1, "structure_is_by_analogy": true}, {"formula": "CrAu4", "space_group": "I4/m", "share_of_atoms": 0.417, "formation_energy_eV_per_atom": -0.08, "structure_is_from": "the Materials Project"}], "energy_above_that_mixture_meV_per_atom": 5}, "notes_on_the_results": {"notes": ["The relaxed crystal is itself among the listed phases, one from Alexandria.", "Its electrons could fill whole bands, but these overlap the next by at least 1.64 eV."]}, "run_times": {"relaxation_and_ground_state": ["The learned potential PET-OMat, first guess at the structure, which DFT may not use (8 atoms): 9 s on 4 vCPUs (AMD EPYC).", "Our DFT code, r²SCAN single point, 6 runs (8 atoms, spin-polarised): from 7 s (64 k-points) to 22 s (675 k-points) on 4 vCPUs (AMD EPYC), summing to 83 s.", "Our DFT code, r²SCAN single point, 7 runs (16 atoms, spin-polarised): from 9 s (196 k-points, light settings) to 25 s (288 k-points, light settings) on 16 vCPUs (AMD EPYC), summing to 1.9 min.", "Our DFT code, r²SCAN relaxation, 2 runs (spin-polarised, 5 steps): 11 s (8 atoms, 400 k-points) and 20 s (16 atoms, 243 k-points) on 16 vCPUs (AMD EPYC).", "Our DFT code, r²SCAN single point with band energies (16 atoms, 324 k-points, bands at 102 k-points, spin-polarised): 36 s on 16 vCPUs (AMD EPYC).", "Our DFT code, r²SCAN single point with density of states (16 atoms, 98 k-points, 784-point k-mesh for the density of states, spin-polarised): 22 s on 16 vCPUs (AMD EPYC).", "Our DFT code, r²SCAN+SOC single point with density of states (16 atoms, 98 k-points, 784-point k-mesh for the density of states): 5.9 min on 16 vCPUs (AMD EPYC).", "Together these used 2.6 vCPU-hours."]}}